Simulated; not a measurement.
{"formula": "Cr2Rh3", "space_group": "I4/mmm", "property": "Bader charges", "method": {"name": "r²SCAN, with Bader's analysis of the density", "program": "our DFT code", "known_error": "In our tests on over 100 crystals, our DFT code's and VASP's mean charges of an element differed by 0.01 e in the median, and by about 0.3 e at most, in perchlorates, where our DFT code's match a calculation with all the electrons."}, "notes": ["Sites are numbered by element in the order of the structure's list, and are given only where an element's atoms differ by 0.05 e or more.", "A Bader charge is not an oxidation state: in a salt it's usually smaller, and in an alloy it also counts how the atoms share the space.", "Our own script averages the atoms' charges, and gives any maximum of the density on a bond between two like atoms of a non-metal or metalloid to those atoms.", "Electrons between the atoms, as in an electride, count as an atom's unless the density has a maximum there.", "The remaining notes are on the crystal's structure and ground state.", "r²SCAN puts the magnetic metals Cr, Fe and Co too low in energy beside many of their compounds, so one that has been made can seem unstable, most of all where that element is among its competing phases.", "r²SCAN can give a metal moments that are too large, or that the real one lacks, and can choose the wrong order.", "r²SCAN's large moments on Cr made several metals' volumes over 5% too large in our tests."], "structure": {"cell": {"a": 2.695, "c": 18.638}, "sites": [["Cr", "4e", 0, 0, 0.4008], ["Rh", "2a", 0, 0, 0], ["Rh", "4e", 0, 0, 0.1976]], "relaxed_in": "r²SCAN", "starting_structure": "a calculated one from the Alexandria database"}, "values": {"mean_charges_e": {"Cr": 0.83, "Rh": -0.55}, "charges_of_unlike_sites_e": {"Rh1": -0.8, "Rh2": -0.43}, "mean_basin_volumes_Å3": {"Cr": 10.2, "Rh": 15.8}}, "ground_state": {"method": "r²SCAN", "program": "our DFT code", "energy_above_hull_meV_per_atom": 30, "magnetic_order": "antiferromagnetic"}, "run_times": {"this_property": ["Our DFT code, r²SCAN single point with Bader charges (10 atoms, 640 k-points, spin-polarised): 29 s on 16 vCPUs (AMD EPYC)."]}}